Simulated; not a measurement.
{"formula": "LaZnSb", "space_group": "P3m1", "property": "orbital make-up of the electronic states", "method": {"name": "r²SCAN+rVV10, with Löwdin's projections of the states", "program": "our DFT code", "known_error": "In our tests on 61 crystals, our DFT code and VASP agreed within 0.05 eV on a centre and 1 point on a share nine times in ten, but another choice of orbitals often changes a share by 10 to 60% of itself, and typically moves a centre by 0.1 eV, or by 0.3 for an early metal's d and 0.7 for a metal's p."}, "notes": ["Our DFT code projects the states on free atoms' orbitals, made orthogonal by Löwdin's method, and our own script averages over energy, so counts and shares are approximate.", "A shell's centre is the mean energy of the middle 80% of its filled states, over all its element's atoms, and its marks are the means around their 10% and 90% points. Its count includes its share of the bonds, so a formally empty shell has one too.", "In our tests against measurement (in arXiv:1505.05245 and arXiv:2007.11150), r²SCAN put the d states of Zn and Cd 1.6 to 3.2 eV too high.", "Energies are from the Fermi level, and states are counted down to −12 eV, or −17 for La 5d, Zn 3d, Sb 5s and Sb 5p. A shell may have gaps between its marks, so its centre is a mean and needn't be a level. Weight in a distant band can pull a mark far out, and the centre too.", "Densities of states are of both spins, and are converged to about 5%, except beside narrow peaks and in dips. Those at the Fermi level are averaged over about 0.1 eV, so beside a steep edge they take in its tail.", "The rest of the states lies in shells that aren't named, such as most elements' outer s, or in no orbital, as between the atoms. Most metals' empty p shells aren't projected on, so their neighbours' counts and shares take in part of that weight.", "The d shell of La is wide enough to take in part of the neighbours' states, so its weight in the filled states and at the Fermi level can be too high.", "The f shell of La is empty in the free atom, so its count is mixed in from other states, and its weight in the filled states and at the Fermi level depends much on the projection.", "These states are calculated without spin–orbit coupling, which would split Sb 5p."], "caution": "The crystal's structure or ground state is in some doubt; see the notes after the results.", "values": {"filled_shells": {"La 5d": {"electrons_per_atom": 2.5, "centre_eV": -2.56, "lower_mark_eV": null, "upper_mark_eV": -0.9}, "La 4f": {"electrons_per_atom": 0.2, "centre_eV": -2.05, "lower_mark_eV": -5.6, "upper_mark_eV": -0.7}, "Zn 3d": {"electrons_per_atom": 9.9, "centre_eV": -8.09, "lower_mark_eV": -8.2, "upper_mark_eV": -7.9}, "Sb 5s": {"electrons_per_atom": 1.6, "centre_eV": -10.32, "lower_mark_eV": -10.9, "upper_mark_eV": -6.6}, "Sb 5p": {"electrons_per_atom": 4.0, "centre_eV": -3.42, "lower_mark_eV": -5.9, "upper_mark_eV": -1.9}}, "states_at_the_fermi_level_per_eV_per_atom": 0.025, "mean_states_per_eV_per_atom_in_ranges_from_the_fermi_level": {"−1.5 to 0 eV": 0.36, "−0.3 to 0 eV": 0.027, "0 to 0.3 eV": 0.06, "0 to 1.5 eV": 0.97}, "shares_at_the_fermi_level_percent": {"La 5d": 55, "La 4f": 11, "Sb 5p": 10, "Sb 5s": 4, "Zn 3d": 1, "the rest": 19}, "states_at_the_fermi_level_per_eV_per_atom_of_its_element": {"La 5d": 0.041, "La 4f": 0.008, "Zn 3d": 0.0, "Sb 5s": 0.003, "Sb 5p": 0.007}}, "structure": {"cell": {"a": 4.454, "c": 4.571}, "sites": [["La", "1a", 0, 0, 0], ["Zn", "1b", "1/3", "2/3", 0.3517], ["Sb", "1c", "2/3", "1/3", 0.5347]], "relaxed_in": "r²SCAN+rVV10", "starting_structure": "a calculated one from the Alexandria database"}, "ground_state": {"method": "r²SCAN+rVV10", "program": "our DFT code", "energy_above_hull_meV_per_atom": 123, "magnetic_order": "none"}, "notes_on_the_results": {"notes": ["Part of La 5d lies far down, among the s bands, which pull its lower mark down to −7.5 eV, so that isn't given as a value.", "Within 1.5 eV of the Fermi level the density of states, per eV and atom and averaged over about 0.1 eV, is highest (3.26) at the upper end of that range. Within 1.5 eV of the Fermi level it is lowest (0.018) at −0.05 eV.", "The remaining notes are on the crystal's structure and ground state.", "The ground state's bands, in r²SCAN+rVV10, touch or overlap only slightly, and that functional can close a real gap."]}, "run_times": {"this_property": ["Our DFT code, r²SCAN+rVV10 single point with density of states (3 atoms, 648 k-points, 4,335-point k-mesh for the density of states): 67 s on 4 vCPUs (Intel Xeon)."]}}